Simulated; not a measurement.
{"formula": "Mg4CuAu2", "space_group": "R-3m", "property": "Bader charges", "method": {"name": "r²SCAN, with Bader's analysis of the density", "program": "our DFT code", "known_error": "In our tests on over 100 crystals, our DFT code's and VASP's mean charges of an element differed by 0.01 e in the median, and by about 0.3 e at most, in perchlorates, where our DFT code's match a calculation with all the electrons."}, "notes": ["A Bader charge is not an oxidation state: in a salt it's usually smaller, and in an alloy it also counts how the atoms share the space.", "Our own script averages the atoms' charges, and gives any maximum of the density on a bond between two like atoms of a non-metal or metalloid to those atoms.", "Electrons between the atoms, as in an electride, count as an atom's unless the density has a maximum there.", "The values leave out spin–orbit coupling."], "structure": {"cell": {"a": 4.536, "c": 21.72}, "sites": [["Mg", "6c", 0, 0, 0.127], ["Mg", "6c", 0, 0, 0.3791], ["Cu", "3a", 0, 0, 0], ["Au", "6c", 0, 0, 0.2534]], "relaxed_in": "r²SCAN", "starting_structure": "a calculated one from the Alexandria database"}, "values": {"mean_charges_e": {"Mg": 1.56, "Cu": -0.89, "Au": -2.67}, "mean_basin_volumes_Å3": {"Mg": 6.5, "Cu": 20.7, "Au": 41.1}}, "ground_state": {"method": "r²SCAN", "program": "our DFT code", "energy_above_hull_meV_per_atom": 25, "magnetic_order": "none"}, "run_times": {"this_property": ["Our DFT code, r²SCAN single point with Bader charges (7 atoms, 864 k-points): 21 s on 4 vCPUs (AMD EPYC)."]}}